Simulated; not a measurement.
{"formula": "Sr5Cr3F19", "space_group": "P1", "property": "band gap", "method": {"name": "HSE06, without phonons or spin–orbit coupling", "program": "dft", "known_error": "In our tests on 44 magnetic insulators of 3d metals, HSE06 missed the measured gap, mostly an edge of absorption, by 0.7 eV on average, and was usually too wide."}, "notes": ["Excitations within a partly filled d shell can absorb light far below this gap.", "Coordinates of k are in the reciprocal axes of the conventional cell.", "The remaining notes are on the crystal's structure and ground state.", "r²SCAN+U can choose the wrong magnetic order, or give one to a crystal that really has none."], "caution": "The crystal's structure or ground state is in some doubt; see the notes after the results.", "values": {"band_gap_eV": 4.65, "gap_type": "direct", "valence_top_at": "zone-boundary point k = (0, 0, 0.5)", "conduction_bottom_at": "zone-boundary point k = (0, 0, 0.5)", "least_direct_gap_eV": 4.65, "sizes_of_the_largest_moments_within_atomic_spheres_μB": {"Cr": 2.42}}, "structure": {"cell": {"a": 7.249, "b": 10.623, "c": 10.745, "alpha": 84.03, "beta": 71.96, "gamma": 70.05}, "sites": [["Sr", "1a", 0, 0, 0], ["Sr", "1a", 0.004, 0.6861, 0.7982], ["Sr", "1a", 0.1717, 0.8457, 0.3097], ["Sr", "1a", 0.3394, 0.1856, 0.6421], ["Sr", "1a", 0.5084, 0.3482, 0.1443], ["Sr", "1a", 0.5276, 1.0331, 0.9359], ["Sr", "1a", 0.5521, 0.7901, 0.6234], ["Sr", "1a", 0.6923, 0.3593, 0.7486], ["Sr", "1a", 0.8104, 0.6884, 0.1912], ["Sr", "1a", 0.9738, 0.248, 0.3018], ["Cr", "1a", 0.0289, 0.5264, 0.4629], ["Cr", "1a", 0.0964, 0.3517, 0.9526], ["Cr", "1a", 0.4135, 0.6865, 0.9899], ["Cr", "1a", 0.5231, 0.5145, 0.4771], ["Cr", "1a", 0.5735, 0.0376, 0.304], ["Cr", "1a", 0.9412, 1.0052, 0.6278], ["F", "1a", -0.0464, 0.0474, 0.4496], ["F", "1a", 0.0154, 0.1578, 0.6448], ["F", "1a", 0.1546, 0.3649, 0.5308], ["F", "1a", 0.1109, 0.0555, 0.1755], ["F", "1a", 0.1706, 0.6936, 0.1323], ["F", "1a", 0.2108, 0.8805, 0.5692], ["F", "1a", 0.1748, 0.169, 0.904], ["F", "1a", 0.1267, 0.4542, 0.2894], ["F", "1a", 0.2542, 0.2874, 0.075], ["F", "1a", 0.2565, 0.587, 0.4473], ["F", "1a", 0.2512, 0.7489, 0.8706], ["F", "1a", 0.3486, 0.8686, 0.0314], ["F", "1a", 0.3059, 0.1625, 0.345], ["F", "1a", 0.3351, 0.3541, 0.8136], ["F", "1a", 0.4022, 0.9723, 0.7668], ["F", "1a", 0.4868, 0.8956, 0.273], ["F", "1a", 0.5451, 0.9955, 0.4845], ["F", "1a", 0.4841, 0.5004, 0.9526], ["F", "1a", 0.4231, 0.5844, 0.6519], ["F", "1a", 0.5486, 0.6378, 0.1226], ["F", "1a", 0.5489, 0.681, 0.4143], ["F", "1a", 0.5392, 0.3424, 0.5488], ["F", "1a", 0.6426, 0.4466, 0.3061], ["F", "1a", 0.6412, 0.7034, 0.8499], ["F", "1a", 0.6079, 0.0863, 0.1256], ["F", "1a", 0.7084, 0.2099, 0.9278], ["F", "1a", 0.6634, 0.1242, 0.7006], ["F", "1a", 0.6648, 0.1853, 0.3095], ["F", "1a", 0.8512, 0.8556, 0.628], ["F", "1a", 0.8046, 0.8314, 0.0025], ["F", "1a", 0.8023, 0.456, 0.4907], ["F", "1a", 0.8496, 0.9129, 0.2416], ["F", "1a", 0.8912, 0.5962, 0.6328], ["F", "1a", 0.9302, 0.9537, 0.8035], ["F", "1a", 0.8723, 0.3251, 0.0892], ["F", "1a", 0.9093, 0.6992, 0.3978], ["F", "1a", 0.954, 0.4026, 0.8245], ["F", "1a", 1.0189, 0.5373, -0.0055]], "relaxed_in": "r²SCAN+U (U = 1 eV on Cr)", "starting_structure": "a calculated one from the Materials Project"}, "ground_state": {"method": "r²SCAN+U", "program": "dft", "energy_above_hull_meV_per_atom": 4, "band_gap_eV": 2.92, "magnetic_order": "ferromagnetic", "kind_of_order_is_decided_in_this_method": false}, "notes_on_the_results": {"notes": ["Both edges belong to the majority spin.", "The conduction bands are as low at Γ, to within 0.01 eV.", "The remaining notes are on the crystal's structure and ground state.", "The crystal's relaxation moved far from the starting structure.", "The magnetic order is undecided, since the lowest states are too close to rank with confidence."]}, "run_times": {"this_property": ["HSE06 single point with band energies (54 atoms, 12 k-points, bands at 7 k-points, spin-polarised): 3.5 min on 32 vCPUs (AMD EPYC)."]}}